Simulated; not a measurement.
{"formula": "Ba2In2O5", "space_group": "Ima2", "property": "orbital make-up of the electronic states", "method": {"name": "r²SCAN, with Löwdin's projections of the states", "program": "our DFT code", "known_error": "In our tests on 61 crystals, our DFT code and VASP agreed within 0.05 eV on a centre and 1 point on a share nine times in ten, but another choice of orbitals often changes a share by 10 to 60% of itself, and typically moves a centre by 0.1 eV, or by 0.3 for an early metal's d and 0.7 for a metal's p."}, "notes": ["Our DFT code projects the states on free atoms' orbitals, made orthogonal by Löwdin's method, and our own script averages over energy, so counts and shares are approximate.", "A shell's centre is the mean energy of the middle 80% of its filled states, over all its element's atoms, and its marks are the means around their 10% and 90% points. Its count includes its share of the bonds, so a formally empty shell has one too.", "What a shell has below the lowest energy that is counted, as in the 2s bands of N, O and F, is left out, so its count can be short.", "Energies are from the valence-band top, and states are counted down to −12 eV, or −17 for Ba 5p and In 5s. A shell may have gaps between its marks, so its centre is a mean and needn't be a level. Weight in a distant band can pull a mark far out, and the centre too.", "The shares of the highest filled and the lowest empty state are means over any states that are degenerate with them. Those within 0.3 eV can differ, since a flatter band nearby can outweigh that state.", "The empty d shell of Ba is projected on for the shares, and not for the counts.", "The d shell of Ba is wide enough to take in part of the neighbours' states, so its weight in the filled states can be too high.", "These states are calculated without spin–orbit coupling, which would split Ba 5p and In 5p.", "The remaining notes are on the crystal's structure and ground state.", "The gap of an oxide of Zn, Cd, In or tetravalent Sn in r²SCAN is often half the real one."], "caution": "Some of these results are doubtful; see the notes after them.", "structure": {"cell": {"a": 16.709, "b": 6.135, "c": 5.983}, "sites": [["Ba", "8c", 0.1089, 0.0152, 0], ["In", "4a", 0, 0, 0.4952], ["In", "4b", 0.25, 0.5632, 0.0263], ["O", "4b", 0.25, 0.6332, 0.3686], ["O", "8c", 0.008, 0.7459, 0.2488], ["O", "8c", 0.1371, 0.0537, 0.4741]], "relaxed_in": "r²SCAN", "starting_structure": "a calculated one from the Materials Project"}, "values": {"filled_shells": {"Ba 5p": {"electrons_per_atom": 5.9, "centre_eV": -10.81, "lower_mark_eV": -11.2, "upper_mark_eV": -9.8}, "In 5s": {"electrons_per_atom": 0.6, "centre_eV": -5.08, "lower_mark_eV": -6.4, "upper_mark_eV": -3.4}, "In 5p": {"electrons_per_atom": 0.8, "centre_eV": -3.0, "lower_mark_eV": -6.1, "upper_mark_eV": -1.7}, "O 2p": {"electrons_per_atom": 5.1, "centre_eV": -1.83, "lower_mark_eV": -4.2, "upper_mark_eV": -0.8}}, "shares_within_0.3_eV_of_the_valence_band_top_percent": {"O 2p": 92, "In 5p": 1, "the rest": 7}, "shares_within_0.3_eV_of_the_conduction_band_bottom_percent": {"In 5s": 33, "O 2p": 13, "In 5p": 4, "Ba 5d": 2, "the rest": 49}, "shares_of_the_highest_filled_state_percent": {"O 2p": 93, "the rest": 7}, "shares_of_the_lowest_empty_state_percent": {"In 5s": 34, "O 2p": 8, "In 5p": 3, "Ba 5d": 1, "the rest": 53}}, "ground_state": {"method": "r²SCAN", "program": "our DFT code", "energy_above_hull_meV_per_atom": 1, "magnetic_order": "none"}, "notes_on_the_results": {"notes": ["The highest energy at which Ba 5p holds most of the states is −10.47 eV, and the next band begins 4.00 eV above that.", "The rest of the states lies in shells that aren't named, such as most elements' outer s, or in no orbital, as between the atoms. At the conduction-band bottom it is so large that the named shells are a poor description. Most metals' empty p shells aren't projected on, so their neighbours' counts and shares take in part of that weight.", "The remaining notes are on the crystal's structure and ground state.", "Learned potentials relaxed some other structures of this formula and put them higher, and DFT didn't calculate them, so one may still be lower."]}, "run_times": {"this_property": ["Our DFT code, r²SCAN single point with density of states, 2 runs (18 atoms, 5×5×5 k-mesh, 10×10×10 k-mesh for the density of states): 66 to 95 s each on 16 vCPUs.", "Of these, the runs added for the analysis of the shells used 25 vCPU-minutes.", "Of these, the runs added for the analysis of the band edges used 18 vCPU-minutes."]}}